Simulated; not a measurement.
{"formula": "Ca2CrF8", "space_group": "P-1", "property": "relaxed structure and formation energy", "method": {"name": "r²SCAN+U (U = 1 eV on Cr)", "program": "our DFT code", "known_error": "On oxides and halides with a U in our tests, it missed measured formation enthalpies by 0.03 eV per atom and volumes by 1% on average. Its competing phases and elements may have used any of our builds. Put on one zero, their energies agreed within 0.13 meV per atom in nine of ten, but about one magnetic run in fifty ended in another state."}, "notes": ["A learned potential took the relaxation's first steps, and DFT finished it. No distortion of lower symmetry was looked for, except any that an order of spins or orbitals brings, so the crystal may be unstable against one.", "The hull is built from a list of measured and predicted phases of these elements, in the same method. Most of those were relaxed by a learned potential and then loosely by DFT, which in a few left the potential's cell as it was.", "The energies of the metals with a U, and of O₂, F₂ and Cl₂, each have a shift that is fitted to measured formation enthalpies.", "In our tests on fluorides of Cr and Co, the method favoured the metal's higher valence by about 0.2 eV per metal atom, which bears on the energy above the hull.", "A label such as F1 counts that element's sites, in the structure's order.", "The crystal's structure is within 0.1 Å of space group C2/m.", "The formation energy is relative to fcc Ca, Cr's fitted energy and F₂'s fitted energy.", "Our list of phases has no other structure of this formula, so none was compared.", "In our tests on five chlorides and bromides, the gap in r²SCAN with a U was up to 1.5 eV too narrow. We have tested no fluoride, whose gap may be several eV too narrow.", "r²SCAN+U can choose the wrong magnetic order, or give one to a crystal that really has none.", "With a U, an order of the d orbitals can distort a crystal far more than it really does."], "caution": "Some of these results are doubtful; see the notes after them.", "values": {"formation_energy_eV_per_atom": -3.542, "energy_above_hull_meV_per_atom": 0, "band_gap_eV": 1.15, "gap_is_direct": false, "least_direct_gap_eV": 1.17, "density_g_per_cm3": 3.31, "volume_Å3_per_atom": 12.96, "magnetic_order": "ferromagnetic", "kind_of_order_is_decided_in_this_method": false, "net_moment_μB_per_formula_unit": 2.0, "dimensions_of_bonding": 3, "is_polar": false, "nearest_neighbours_Å": {"Cr–F": 1.77, "Ca–F": 2.23}, "neighbours": {"Ca": "8 F at 2.23 to 2.56 Å [CaF₈ triangular dodecahedron]", "Cr": "6 F (2 at 1.77, 2 at 1.83 and 2 at 1.88 Å) [CrF₆ octahedron, angles 87 to 93°]", "F1": "3 Ca (1 at 2.23, 1 at 2.31 and 1 at 2.33 Å)", "F2": "1 Cr at 1.77 Å and 1 Ca at 2.35 Å", "F3": "1 Cr at 1.83 Å and 2 Ca at 2.38 and 2.56 Å", "F4": "1 Cr at 1.88 Å and 2 Ca at 2.33 and 2.46 Å"}, "shortest_distances_of_other_pairs_Å": {"Ca–Cr": 3.51, "Ca–Ca": 3.58}, "lowest_mixture_of_other_formulas": [{"formula": "CaCrF6", "space_group": "R-3", "share_of_atoms": 0.727, "formation_energy_eV_per_atom": -3.27}, {"formula": "CaF2", "space_group": "Fm-3m", "share_of_atoms": 0.273, "formation_energy_eV_per_atom": -4.259, "structure_is_from": "the Materials Project"}], "energy_above_that_mixture_meV_per_atom": -2}, "structure": {"cell": {"a": 4.484, "b": 5.907, "c": 5.937, "alpha": 74.55, "beta": 74.68, "gamma": 73.93}, "sites": [["Ca", "2i", 0.3591, 0.336, 0.3458], ["Cr", "1a", 0, 0, 0], ["F", "2i", 0.1909, 0.5879, 0.5977], ["F", "2i", 0.2347, 0.1214, 0.1144], ["F", "2i", 0.257, 0.6982, 0.0554], ["F", "2i", 0.2585, 0.0472, 0.6924]], "relaxed_in": "r²SCAN+U (U = 1 eV on Cr)", "before_relaxation": {"source": "a guess, made by putting other elements into another crystal's structure, and relaxing or resizing it with learned potentials", "space_group": "C2/m", "cell": {"a": 9.461, "b": 7.181, "c": 4.476, "beta": 109.94}, "sites": [["Ca", "4i", 0.3402, 0, 0.6389], ["Cr", "2a", 0, 0, 0], ["F", "4i", 0.1193, 0, 0.7693], ["F", "4i", 0.4062, 0, 0.1893], ["F", "8j", 0.1261, 0.1788, 0.2615]]}}, "repeats": [{"of": "relaxation and ground state", "report": ["VASP relaxed Ca₂CrF₈ again in r²SCAN+U, from our DFT code's structure and magnetic order, with VASP's own PAW files. Our DFT code's values are in brackets.", "It has space group P-1 (within 0.1 Å of space group C2/m), with a = 4.483 Å (4.484 Å), b = 5.904 Å (5.907 Å), c = 5.935 Å (5.937 Å), α = 74.56° (74.55°), β = 74.70° (74.68°), γ = 73.95° (73.93°), and no atom shifted by more than 0.003 Å within the cell.", "Formation energy: −3.544 eV per atom (−3.542).", "Volume: 12.95 Å³ per atom (12.96).", "Gap: 1.29 eV (1.15).", "Net moment: 2.00 μB per formula unit (2.00).", "Largest site moment: 1.61 μB (1.61).", "VASP's U acts within its atomic spheres, on other orbitals than our DFT code's, so the codes differ more than they would without a U. VASP's fitted energies for Cr and F were matched to our DFT code's results, so the formation energies agree partly by construction.", "The repeat ended in the magnetic order that it was started in.", "VASP can't search for the lowest filling of the d orbitals, so it was started from the one that our DFT code found, and kept that. Started from free atoms instead, it finds the same filling."], "run_times": {"this_calculation": ["The learned potential PET-OMat, finite-difference Hessian to precondition DFT's relaxation (11 atoms): 9 s on 4 vCPUs (AMD EPYC)."]}}], "notes_on_the_results": {"notes": ["The crystal's relaxation began in space group C2/m with 11 atoms in the primitive cell, and didn't keep that symmetry.", "Through its 8 F, Ca shares edges with 4 Ca and 1 Cr, and corners with 2 Ca and 3 Cr. Through its 6 F, Cr shares edges with 2 Ca, and corners with 6 Ca.", "The magnetic order is undecided, since the lowest states are too close to rank with confidence.", "Occupations of the d shells' natural orbitals, out of 1 for each spin, with U = 1 eV on Cr: Cr, majority 0.97, 0.96, 0.36, 0.30, 0.29 and minority 0.30, 0.26, 0.20, 0.15, 0.13.", "The electrons with a U may settle in several states, and this is the lowest that a search found in this cell. The orbitals with a U have less symmetry than the starting structure, and the atoms were free to follow.", "The band gap is indirect, from a point near k = (0.2, 0.06, 0.42) to the zone-boundary point k = (0.5, 0, 0.5). Both edges of the gap belong to the majority spin. The least direct gap within one spin lies at a point near k = (0.25, −0.04, 0.48). Here k is in the reciprocal axes of the conventional cell."]}, "run_times": {"relaxation_and_ground_state": ["The learned potential PET-OMat, first guess at the structure, which DFT may not use (11 atoms): 11 s on 4 vCPUs (AMD EPYC).", "Our DFT code, r²SCAN+U single point, 14 runs (11 atoms): from 10 s (72 k-points, light settings) to 30 s (72 k-points, spin-polarised) on 4 vCPUs (AMD EPYC), summing to 4.1 min.", "Our DFT code, r²SCAN+U single point, 9 runs (spin-polarised): from 10 s (22 atoms, 40 k-points, light settings) to 34 s (22 atoms, 140 k-points) on 16 vCPUs (AMD EPYC), summing to 2.2 min.", "Our DFT code, r²SCAN+U search for the lowest filling of the orbitals, 3 runs (11 atoms, spin-polarised, light settings): from 13 s (18 k-points) to 2.6 min (24 k-points) on 4 vCPUs (AMD EPYC), summing to 3.7 min.", "Our DFT code, r²SCAN+U relaxation, 5 runs (11 atoms, spin-polarised): from 14 s (72 k-points, 4 steps) to 40 s (147 k-points, 11 steps) on 16 vCPUs (AMD EPYC), summing to 2.4 min.", "Our DFT code, r²SCAN+U single point with band energies, 2 runs (11 atoms, 280 k-points, spin-polarised): 20 s (bands at 52 k-points) and 23 s (bands at 241 k-points) on 16 vCPUs (AMD EPYC).", "Together these used 2.0 vCPU-hours."]}}